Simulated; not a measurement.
{"formula": "TaV2Se6", "space_group": "C2/m", "property": "magnetic ground state among collinear orders", "method": {"name": "r²SCAN+rVV10", "program": "dft", "known_error": "On metals of V to Ni other than oxides and halides in our tests, it told rightly whether a magnet has a net moment or is an antiferromagnet in 82 of 96, made strong magnets' net moments 14% too large on average, and gave moments to 13 of 22 that have no magnetic order. Its competing phases and elements may have used any of our builds. Put on one zero, their energies agreed within 0.13 meV per atom in nine of ten, but about one magnetic run in fifty ended in another state."}, "notes": ["The moments are spins alone, and a site's is that within a sphere whose radius is about 0.4 of its atom's shortest bond.", "A label such as Se1 counts that element's sites, in the structure's order.", "The values with spin–orbit coupling rest on a further run, with no atom moved and the spins started along c. All the others leave it out.", "The polarisation is averaged over about 0.1 eV.", "Moments that are too large can reverse the polarisation's sign, as they do in iron.", "In our tests, without rVV10, r²SCAN made most magnetic metals' net moments too large, a few by over half. A weak moment can be several times too large, and even a large one may not be real.", "Without a U, r²SCAN+rVV10 can turn an insulating sulfide or selenide with moments into a metal, as r²SCAN did GaV₄S₈ in our tests, though most such metals had no gap in HSE06 either."], "caution": "Some of these results are doubtful; see the notes after them.", "values": {"magnetic_order": "ferromagnetic", "kind_of_order_is_decided_in_this_method": false, "net_moment_μB_per_formula_unit": 2.95, "magnetisation_T": 0.17, "site_moments_μB": {"Ta": 0.1, "V": [1.52, 1.41], "Se1": -0.08, "Se2": -0.12, "Se3": -0.05}, "spin_polarisation_at_fermi_level_percent": 50, "with_spin_orbit": {"sizes_of_spin_moments_μB": {"V": {"from": 1.41, "to": 1.52}}, "net_spin_moment_μB_per_formula_unit": 2.92}, "without_it_on_the_same_k_points": {"sizes_of_spin_moments_μB": {"V": {"from": 1.41, "to": 1.52}}, "net_spin_moment_μB_per_formula_unit": 2.93}, "list_of_orders": [{"order": "spins opposed in none of the V–V pairs at 3.26 Å, none at 6.20 Å and half at 6.61 Å", "energy_meV_per_magnetic_atom": -4.2}, {"order": "parallel spins", "energy_meV_per_magnetic_atom": 0}, {"order": "spins opposed in none of the V–V pairs at 3.26 Å, none at 6.20 Å and all at 6.61 Å", "energy_meV_per_magnetic_atom": 1.8}, {"order": "spins opposed in none of the V–V pairs at 3.26 Å, all at 6.20 Å and none at 6.61 Å", "energy_meV_per_magnetic_atom": 21}, {"order": "spins opposed in all of the V–V pairs at 3.26 Å, all at 6.20 Å and all at 6.61 Å", "energy_meV_per_magnetic_atom": 84}]}, "structure": {"cell": {"a": 16.073, "b": 3.497, "c": 7.488, "beta": 109.42}, "sites": [["Ta", "2a", 0, 0, 0], ["V", "4i", 0.3251, 0, 0.6557], ["Se", "4i", 0.1682, 0, 0.0932], ["Se", "4i", 0.166, 0, 0.5792], ["Se", "4i", 0.4964, 0, 0.7459]], "relaxed_in": "r²SCAN+rVV10", "starting_structure": "a calculated one from the Alexandria database"}, "ground_state": {"method": "r²SCAN+rVV10", "program": "dft", "energy_above_hull_meV_per_atom": 16}, "notes_on_the_results": {"notes": ["By their coarse meshes of k-points, the list's energies can be several meV off.", "The magnetic order is undecided, since the lowest states are too close to rank with confidence. One of them has opposed spins and no net moment, and the values are for another.", "This is the lowest state found from 19 collinear starts. The list's distances and energies, per V, are from rougher runs with fewer k-points, on the structure to which parallel spins first relaxed. With the two compared states relaxed and with the full k-points, the best other state lies 0.4 meV per V higher. The best other state turns over less often than the simplest orders do, as with two layers up and two down, or unevenly, as with one spin in four. Against parallel spins, the lowest of the simplest lies at +9.7 meV per V with the full k-points. The list leaves out further states, from +24 up.", "Parallel spins gain 7.9 meV per V by a distortion that changes the crystal's symmetry, to which an opposed order led, and the comparison allows for that.", "A distortion to a lower symmetry shifts atoms by up to 0.06 Å, which is averaged out in the structure that is given. Before that averaging, half of V has 6 Se (1 at 2.43, 4 at 2.53 and 1 at 2.60 Å) and half has 6 Se at 2.42 to 2.61 Å."]}}